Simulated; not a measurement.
{"formula": "Ba2CePtO6", "space_group": "Fm-3m", "property": "lattice thermal conductivity", "of": {"temperature_K": 300}, "method": {"name": "the phonons' Boltzmann equation with three-phonon, four-phonon and isotope scattering, and wave-like tunnelling between branches, on forces from r²SCAN", "program": "The DFT code, phono3py 4.13 and FourPhonon 1.3, with our own scripts for the force constants", "known_error": "In our test of r²SCAN near 300 K on 44 crystals that are bonded in three dimensions, it lay typically 13% above single crystals' measured values and 50% above polycrystals', and one in ten was off by a factor of 2."}, "notes": ["The conductivity is a mean over directions, for the perfect lattice as it is at 0 K, whether or not that survives to this temperature.", "The force constants were fitted to the forces in 52 randomly displaced supercells, with Born charges found by perturbation theory with r²SCAN.", "The strongest bonds set the cubic forces' share, which says little of a loosely held atom.", "The carriers' medians are weighted by the heat that each mode carries, and that of the free path needn't be the product of the other two. These medians follow whichever modes still carry the heat, so more scattering can raise them.", "Branches are counted from the lowest at each wavevector.", "The phonons' mesh has 729 wavevectors, and a listed mode's share of the heat is that of all its equivalent wavevectors together. The modes nearest Γ also stand for the longer waves that the mesh misses, so their shares, and those of the lowest frequencies, depend on the mesh. The four-phonon rates are sampled at random, so the lifetime and share of a mode that is scattered mostly that way can be far off.", "Tunnelling between branches is in the conductivity, and is left out of the shares of the heat and of the medians.", "Wavevectors q are in the reciprocal axes of the conventional cell.", "The values leave out spin–orbit coupling.", "The remaining notes are on the crystal's structure and ground state.", "In our tests on compounds of Rh, Ir, Pd, Pt or Au with oxygen or a halogen, the gap in r²SCAN was typically 30 to 50% narrower than HSE06's, which may itself be too wide.", "With spin–orbit coupling a gap in r²SCAN is usually too narrow, so it needn't be nearer the real one than the gap without."], "values": {"conductivity_W_per_m_K": 5.7, "isotopically_pure_conductivity_W_per_m_K": 5.7, "conductivity_in_100_nm_grains_W_per_m_K": 4.5, "frequency_below_which_heat_is_carried_in_100_nm_grains_cm-1": {"50%": 110, "90%": 283}, "percent_of_heat_by_the_lowest_three_branches_in_100_nm_grains": 38, "lattice_thermal_diffusivity_mm2_per_s": 2.5, "isochoric_heat_capacity_MJ_per_m3_K": 2.29, "heat_carriers": {"median_free_path_nm": 9.2, "median_speed_km_per_s": 2.7, "median_lifetime_ps": 5.2, "percent_of_heat_capacity_that_carries_half_the_heat": 3.8}, "frequency_below_which_heat_is_carried_cm-1": {"50%": 81, "90%": 258}, "percent_of_heat_by_frequency_cm-1": {"0 to 50": 26, "50 to 100": 29, "100 to 150": 25, "150 to 200": 7, "200 to 250": 3, "250 to 300": 4, "300 to 350": 4, "over 350": 3}, "percent_of_heat_by_branch": {"1": 14, "2": 15, "3": 20, "4": 2, "5": 1, "6": 4, "7 to 30": 44}, "modes_that_carry_the_most_heat": [{"branch": 3, "at": "q = (2/9, 0, 0)", "equivalent_wavevectors": 6, "frequency_cm-1": 50, "speed_km_per_s": 5.3, "lifetime_ps": 27, "percent_of_heat": 5.5}, {"branch": 3, "at": "q = (1/9, 1/9, 1/9)", "equivalent_wavevectors": 8, "frequency_cm-1": 40, "speed_km_per_s": 5.1, "lifetime_ps": 20, "percent_of_heat": 5.4}, {"branch": 3, "at": "q = (1/3, 1/9, 1/9)", "equivalent_wavevectors": 24, "frequency_cm-1": 76, "speed_km_per_s": 4.3, "lifetime_ps": 11, "percent_of_heat": 4.3}, {"branch": 1, "at": "q = (1/9, 1/9, 1/9)", "equivalent_wavevectors": 8, "frequency_cm-1": 24, "speed_km_per_s": 3.1, "lifetime_ps": 42, "percent_of_heat": 4.2}, {"branch": 2, "at": "q = (1/9, 1/9, 1/9)", "equivalent_wavevectors": 8, "frequency_cm-1": 24, "speed_km_per_s": 3.1, "lifetime_ps": 42, "percent_of_heat": 4.2}, {"branch": 3, "at": "q = (2/9, 2/9, 0)", "equivalent_wavevectors": 12, "frequency_cm-1": 65, "speed_km_per_s": 4.7, "lifetime_ps": 13, "percent_of_heat": 3.3}, {"branch": 2, "at": "q = (1/3, 1/9, 1/9)", "equivalent_wavevectors": 24, "frequency_cm-1": 41, "speed_km_per_s": 2.7, "lifetime_ps": 12, "percent_of_heat": 1.9}, {"branch": 2, "at": "q = (2/9, 2/9, 0)", "equivalent_wavevectors": 12, "frequency_cm-1": 41, "speed_km_per_s": 2.8, "lifetime_ps": 17, "percent_of_heat": 1.6}], "heat_capacity_weighted_anharmonic_linewidth_percent_of_frequency": 1.8, "cubic_forces_at_classical_thermal_displacements_percent_of_harmonic": 14, "four_phonon_percent_of_heat_carrying_phonons_scattering": 17, "tunnelling_percent_of_conductivity": 6}, "structure": {"cell": {"a": 8.437}, "sites": [["Ba", "8c", 0.25, 0.25, 0.25], ["Ce", "4a", 0, 0, 0], ["Pt", "4b", 0.5, 0.5, 0.5], ["O", "24e", 0.2615, 0, 0]], "relaxed_in": "r²SCAN", "starting_structure": "a measured one from the Crystallography Open Database"}, "ground_state": {"method": "r²SCAN", "program": "dft", "energy_above_hull_meV_per_atom": 0, "magnetic_order": "none"}, "notes_on_the_results": {"notes": ["The conductivity would be 24% higher without four-phonon scattering, and 3% lower in the relaxation-time approximation.", "Our own correction for the longest sound waves, which phono3py's mesh samples poorly, gives 10% of the conductivity.", "The grains' walls are taken to scatter every phonon. The conductivity in grains includes 0.35 W/(m K) of tunnelling, which was calculated again with the walls' scattering added to the modes' widths.", "Tunnelling isn't calculated again for the mean values without four-phonon scattering and with one isotope of each element, but is held at 0.35 W/(m K).", "By the fitted force constants, the lowest optical mode at Γ is 59 cm⁻¹, with 100% of its kinetic energy on O; and the lowest mode of the waves that double the cell, at L, is 74 cm⁻¹, moving the atoms mostly across the wavevector, with 86% of its kinetic energy on Ba and 12% on Ce. A mode can be low because its atoms are heavy, so these shares needn't show which atom is held most loosely.", "A separate calculation of its harmonic spectrum, by frozen waves, found no imaginary mode at its own wavevectors."]}, "run_times": {"this_property": ["Drawing of randomly displaced supercells: 1 s on 4 vCPUs (Intel Xeon).", "r²SCAN single point, 38 runs: from 28 s (50 atoms, 2×2×2 k-mesh) to 91 s (50 atoms, 3×3×3 k-mesh) on 16 vCPUs, summing to 31 min.", "r²SCAN single point, 18 runs: from 52 s (30 atoms, 12 k-points) to 1.7 min (50 atoms, 6 k-points) on 4 vCPUs (AMD EPYC), summing to 22 min.", "r²SCAN DFPT permittivity and Born charges with their ground state (10 atoms, 5×5×5 k-mesh, 6×6×6 k-mesh for the field's response in a reduced basis, 10×10×10 k-mesh for the sum of the electric susceptibility): 2.2 min on 4 vCPUs (AMD EPYC).", "phono3py and FourPhonon, phonon Boltzmann transport with three-phonon scattering and randomly sampled four-phonon processes, after a fit of force constants to given forces (10 atoms, 729 three-phonon q-points): 40 s on 16 vCPUs (AMD EPYC).", "Together these used 10 vCPU-hours."]}}